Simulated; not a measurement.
{"formula": "Ca3Au4Ga4", "space_group": "Immm", "property": "optical response and colour of a metal", "method": {"name": "r²SCAN", "program": "dft", "known_error": "In our tests on 21 metals, its reflectance near 633 nm missed the measured one by 4 percentage points in the median, but by 19 to 28 in copper, TiN and AuAl₂, and in an earlier test by 38 in VN."}, "notes": ["The spectrum is that of independent particles, without local fields or spin–orbit coupling. The free electrons' damping isn't calculated, but taken as 0.1 eV. The transitions between bands are smeared by 0.1 eV, and their lifetimes, which would smooth peaks and dips, are left out.", "A reflectance is a flat surface's at normal incidence, and the colour is that of its mirror reflection in daylight. They and ε are means over polarisations. The film is free-standing and has that mean ε, and the sunlight is AM1.5G. The sphere is far smaller than the wavelength, and a value for a range is a mean over photon energy.", "r²SCAN puts the filled d bands of Au too high, so any transitions from them begin too low, in a true metal by some tenths of an eV.", "The lowest plasmon is taken as the first energy at which ε₁ rises through zero with an ε₂ under 2, or under 5 if that zero is sharp. The strongest peak of energy loss can lie far higher. Over 8 eV ε₁ often grazes zero, so the plasmon can be many eV wide, and another zero could have counted. Its energy hasn't been tested against measurement."], "structure": {"cell": {"a": 4.332, "b": 7.16, "c": 14.622}, "sites": [["Ca", "2a", 0, 0, 0], ["Ca", "4j", 0.5, 0, 0.3719], ["Au", "4h", 0, 0.2006, 0.5], ["Au", "4i", 0, 0, 0.2153], ["Ga", "8l", 0, 0.3053, 0.3293]], "relaxed_in": "r²SCAN", "starting_structure": "a calculated one from the Alexandria database"}, "values": {"unscreened_plasma_energy_of_free_electrons_eV": 4.61, "least_unscreened_plasma_energy_over_polarisations_eV": 4.37, "polarisation_of_plasmon_and_onset": "along a", "lowest_plasmon_eV": 12.34, "interband_onset_eV": null, "reflectance_percent": {"450 nm": 50, "550 nm": 56, "633 nm": 60, "650 nm": 61}, "permittivity_at_633_nm": {"ε1": -7.4, "ε2": 14}, "interband_ε2": {"0.5 eV": 87, "0.75 eV": 50, "1 eV": 37, "1.25 eV": 28, "1.5 eV": 20, "2 eV": 13, "3 eV": 11, "5 eV": 5.8}, "plasmonic_quality_−ε1/ε2_at_633_nm": 0.54, "colour_CIELAB": {"L*": 80, "a*": 1, "b*": 5, "C*": 5}, "sunlight_absorbed_by_an_opaque_piece_percent": 35, "daylight_through_a_10_nm_film_percent": 32, "width_of_hyperbolic_range_eV": 0.0, "absorption_of_a_small_sphere_in_water_um2_per_um3": {"400 to 700 nm": 20, "700 to 1350 nm": 5.4}, "mean_interband_ε2_from_800_to_2500_nm": 41}, "ground_state": {"method": "r²SCAN", "program": "dft", "energy_above_hull_meV_per_atom": 1, "magnetic_order": "none"}, "notes_on_the_results": {"notes": ["The free electrons' plasma energy is 4.61 eV (5.0 along a, 4.4 along b and 4.4 along c). The plasmon is given for light polarised along a, where the crystal conducts best. That polarisation's ε₁ first rises through zero at 2.13 eV, but with an ε₂ of 11 that is too damped to count as a plasmon. The lowest zero that is sharp, or has little loss, is the plasmon at 12.34 eV.", "For light polarised along a, the ε₂ of the transitions between bands is already over 1 at 0.3 eV, the lowest energy that is looked at, so no onset is given. A clear window, in which it stays under 1 just above the plasmon, is looked for only where the plasmon lies under 5 eV.", "At 633 nm, by axis, ε is −1.2 + 12i along a, −8.7 + 15i along b and −12 + 14i along c. Depending on the polarisation, it reflects 48% along a, 63% along b and 69% along c, a contrast of 21 points.", "The absorption of a small sphere of it in water has no strong, clear peak between 0.5 and 5 eV, but rises to 86 μm² per μm³ by 5 eV. The sphere's plasmon needs ε₁ near −3.5 and a small ε₂.", "From 2.14 eV to 3.02 eV, ε₁ is negative for one polarisation and positive for another, and that is the widest of several such stretches. But to count as hyperbolic it has to be larger in size than ε₂ in both, and no such range is 0.05 eV wide. Within that stretch it comes nearest at 2.80 eV, where ε is 2.4 + 13i along a, −3.4 + 9.9i along b and −5.5 + 9.9i along c."]}, "run_times": {"this_property": ["r²SCAN single point with independent-particle optics (11 atoms, 240 k-points, 60-point k-mesh for the optics, 161 bands, k·p interpolation between the k-points): 2.4 min on 4 vCPUs (Intel Xeon)."]}}